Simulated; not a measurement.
{"formula": "BaCu2S2", "space_group": "Fddd", "property": "relaxed structure and formation energy", "method": {"name": "r²SCAN", "program": "dft", "known_error": "On compounds other than oxides and halides in our tests, it missed measured formation enthalpies by 0.06 eV per atom and volumes by 1.6% on average. Its competing phases and elements may have used any of our builds. Put on one zero, their energies agreed within 0.13 meV per atom in nine of ten, but about one magnetic run in fifty ended in another state."}, "notes": ["A learned potential took the relaxation's first steps, and DFT finished it. No distortion of lower symmetry was looked for, except any that an order of spins or orbitals brings, so the crystal may be unstable against one.", "The hull is built from a list of measured and predicted phases of these elements, in the same method. Most of those were relaxed by a learned potential and then loosely by DFT, which in a few left the potential's cell as it was.", "In our tests the cohesive energies of 22 transition metals missed by 0.4 eV per atom on average, and a compound carries its elements' errors in proportion.", "The formation energy is relative to bcc Ba, fcc Cu and orthorhombic S₈.", "r²SCAN puts Cu's and Ag's filled d levels too high, so such a compound's gap is typically 0.6 to 1.1 eV too narrow, and can close."], "values": {"formation_energy_eV_per_atom": -1.073, "energy_above_hull_meV_per_atom": 57, "cohesive_energy_eV_per_atom": 4.22, "band_gap_eV": 1.42, "gap_is_direct": true, "least_direct_gap_eV": 1.42, "density_g_per_cm3": 5.45, "volume_Å3_per_atom": 20.02, "magnetic_order": "none", "dimensions_of_bonding": 3, "is_polar": false, "nearest_neighbours_Å": {"Cu–S": 2.35, "Ba–S": 3.17}, "neighbours": {"Ba": "6 S (2 at 3.17 and 4 at 3.24 Å)", "Cu": "4 S (2 at 2.35 and 2 at 2.40 Å) and 1 Cu at 2.51 Å [CuS₄ tetrahedron, angles 95 to 120°]", "S": "4 Cu (2 at 2.35 and 2 at 2.40 Å) and 3 Ba (1 at 3.17 and 2 at 3.24 Å)"}, "shortest_distances_of_other_pairs_Å": {"Ba–Cu": 3.47}, "lowest_mixture_of_other_formulas": [{"formula": "BaCu3S3", "space_group": "Pm-3n", "share_of_atoms": 0.7, "formation_energy_eV_per_atom": -0.911, "structure_is_from": "Alexandria"}, {"formula": "BaS", "space_group": "Fm-3m", "share_of_atoms": 0.2, "formation_energy_eV_per_atom": -2.428, "structure_is_from": "the Materials Project"}, {"formula": "Cu", "share_of_atoms": 0.1}], "energy_above_that_mixture_meV_per_atom": 50}, "measured": ["Measured on BaCu2S2 (α, Pnma): band gap 2.3 eV.", "Measured on BaCu2S2 (phase not stated): band gap 2.3 eV.", "Measured on BaCu2S2 (Pnma): volume 19.67 Å³/atom (diffraction).", "Measured on BaCu2S2 (Pnma): volume 19.51 Å³/atom (diffraction)."], "structure": {"origin_choice": 2, "cell": {"a": 7.398, "b": 10.377, "c": 10.433}, "sites": [["Ba", "8a", 0.125, 0.125, 0.125], ["Cu", "16f", 0.125, 0.5041, 0.125], ["S", "16g", 0.125, 0.125, 0.429]], "relaxed_in": "r²SCAN", "before_relaxation": {"source": "a calculated one from the Alexandria database", "space_group": "Fddd", "origin_choice": 2, "cell": {"a": 7.492, "b": 10.405, "c": 10.511}, "sites": [["Ba", "8a", 0.125, 0.125, 0.125], ["Cu", "16f", 0.125, 0.5027, 0.125], ["S", "16g", 0.125, 0.125, 0.4291]]}}, "notes_on_the_results": {"notes": ["Through its 6 S, Ba shares edges with 4 Ba and 6 Cu, and corners with 4 Ba (Ba–S–Ba 160°) and 12 Cu. Through its 4 S, Cu shares edges with 3 Ba and 3 Cu, and corners with 6 Ba and 6 Cu (Cu–S–Cu 120 to 152°).", "The crystal lies 57 meV per atom above another structure of this formula, one from our own calculations in space group P2_1/c. That structure has a formation energy of −1.130 eV per atom and 21.3 Å³ per atom, and is listed with 20 atoms in its primitive cell. On its own mesh of k-points, that structure's gap is 1.4 eV in r²SCAN.", "Another structure of this formula, a measured one (COD 1521193) in space group Pnma, lies 47 meV per atom below the crystal.", "No moments survive from a start with parallel spins.", "The band gap is direct, at Γ."]}, "run_times": {"relaxation_and_ground_state": ["The learned potential PET-MAD, first guess at the structure, which DFT may not use (10 atoms): 14 s on 4 vCPUs (AMD EPYC).", "r²SCAN single point, 2 runs (10 atoms): 7 s (192 k-points) and 11 s (45 k-points, spin-polarised) on 4 vCPUs (AMD EPYC).", "r²SCAN relaxation (10 atoms, 45 k-points, 5 steps): 13 s on 4 vCPUs (AMD EPYC).", "r²SCAN single point with band energies, 4 runs (10 atoms, 45 k-points): from 8 s (bands at 57 k-points) to 11 s (bands at 30 k-points) on 4 vCPUs (AMD EPYC), summing to 38 s.", "Together these used 5.5 vCPU-minutes."]}}